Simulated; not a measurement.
{"formula": "Y4AgAu2", "space_group": "R-3m", "property": "orbital make-up of the electronic states", "method": {"name": "r²SCAN, with Löwdin's projections of the states", "program": "our DFT code", "known_error": "In our tests on 61 crystals, our DFT code and VASP agreed within 0.05 eV on a centre and 1 point on a share nine times in ten, but another choice of orbitals often changes a share by 10 to 60% of itself, and typically moves a centre by 0.1 eV, or by 0.3 for an early metal's d and 0.7 for a metal's p."}, "notes": ["Our DFT code projects the states on free atoms' orbitals, made orthogonal by Löwdin's method, and our own script averages over energy, so counts and shares are approximate.", "A shell's centre is the mean energy of the middle 80% of its filled states, over all its element's atoms, and its marks are the means around their 10% and 90% points. Its count includes its share of the bonds, so a formally empty shell has one too.", "Energies are from the Fermi level, and states are counted down to −12 eV, or −17 for Y 4d. A shell may have gaps between its marks, so its centre is a mean and needn't be a level. Weight in a distant band can pull a mark far out, and the centre too.", "Densities of states are of both spins, and are converged to about 5%, except beside narrow peaks and in dips. Those at the Fermi level are averaged over about 0.1 eV, so beside a steep edge they take in its tail.", "The rest of the states lies in shells that aren't named, such as most elements' outer s, or in no orbital, as between the atoms. Most metals' empty p shells aren't projected on, so their neighbours' counts and shares take in part of that weight.", "The d shell of Y is wide enough to take in part of the neighbours' states, so its weight in the filled states and at the Fermi level can be too high.", "These states are calculated without spin–orbit coupling, which would split Au 5d."], "values": {"filled_shells": {"Y 4d": {"electrons_per_atom": 2.1, "centre_eV": -2.04, "lower_mark_eV": -5.4, "upper_mark_eV": -0.2}, "Ag 4d": {"electrons_per_atom": 9.7, "centre_eV": -5.33, "lower_mark_eV": -5.8, "upper_mark_eV": -4.6}, "Au 5d": {"electrons_per_atom": 9.5, "centre_eV": -5.22, "lower_mark_eV": -5.6, "upper_mark_eV": -4.8}}, "states_at_the_fermi_level_per_eV_per_atom": 0.84, "mean_states_per_eV_per_atom_in_ranges_from_the_fermi_level": {"−1.5 to 0 eV": 0.65, "−0.3 to 0 eV": 0.69, "0 to 0.3 eV": 0.78, "0 to 1.5 eV": 0.94}, "shares_at_the_fermi_level_percent": {"Y 4d": 72, "Au 5d": 3, "Ag 4d": 2, "the rest": 23}, "states_at_the_fermi_level_per_eV_per_atom_of_its_element": {"Y 4d": 1.05, "Ag 4d": 0.093, "Au 5d": 0.087}}, "structure": {"cell": {"a": 5.04, "c": 24.556}, "sites": [["Y", "6c", 0, 0, 0.1265], ["Y", "6c", 0, 0, 0.3774], ["Ag", "3a", 0, 0, 0], ["Au", "6c", 0, 0, 0.2474]], "relaxed_in": "r²SCAN", "starting_structure": "a calculated one from the Alexandria database"}, "ground_state": {"method": "r²SCAN", "program": "our DFT code", "energy_above_hull_meV_per_atom": 94, "magnetic_order": "none"}, "notes_on_the_results": {"notes": ["Within 1.5 eV of the Fermi level the density of states, per eV and atom and averaged over about 0.1 eV, is highest (1.50) at +0.75 eV. It stays above half of that from +0.23 to +1.13 eV. Within 1.5 eV of the Fermi level it is lowest (0.24) at the lower end of that range."]}, "run_times": {"this_property": ["Our DFT code, r²SCAN single point with density of states (7 atoms, 8×8×8 k-mesh, 15×15×15 k-mesh for the density of states): 17 s on 16 vCPUs (AMD EPYC)."]}}